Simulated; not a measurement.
{"formula": "Y6RhAl2", "space_group": "P-62m", "property": "electric field gradients and quadrupole couplings", "method": {"name": "r²SCAN", "program": "dft", "known_error": "In our tests on 74 crystals, none a known magnet or with a U, 83 quadrupole couplings lay typically 10% from the measured ones, but small ones can be far off, and in four salts with nearly degenerate d orbitals Fe's Mössbauer splittings were mostly 1.6 to 3 times too large."}, "notes": ["The gradients are for atoms at rest. Vzz is the tensor's principal value of largest size. A coupling is the size of eQVzz/h, for the isotope's tabulated quadrupole moment Q (Stone, IAEA, INDC(NDS)-0833, 2021). A site's number counts its element's sites in the structure's order.", "The gradients are those of the magnetic state, whose order, uneven filling of the orbitals or slight distortion can give a site a gradient or an asymmetry that the structure's symmetry forbids. Where it makes a site's atoms differ, the largest is given. An NQR line leaves out the hyperfine field of that order, which would split it.", "The remaining notes are on the crystal's structure and ground state.", "r²SCAN can give a metal moments that are too large, or that the real one lacks, and can choose the wrong order."], "caution": "Some of these results are doubtful; see the notes after them.", "values": {"sites": {"Y1": {"Vzz_1e21_V_per_m2": -4.39, "asymmetry": 0.54}, "Y2": {"Vzz_1e21_V_per_m2": 1.68, "asymmetry": 0.86}, "Rh": {"Vzz_1e21_V_per_m2": 14.3, "asymmetry": 0.0}, "Al": {"Vzz_1e21_V_per_m2": 3.19, "asymmetry": 0.0, "Vzz_axis": "along c", "isotope": "27Al", "quadrupole_coupling_size_MHz": 11.3, "highest_NQR_line_MHz": 3.39}}}, "structure": {"cell": {"a": 8.561, "c": 3.809}, "sites": [["Y", "3f", 0.4048, 0, 0], ["Y", "3g", 0.7552, 0, 0.5], ["Rh", "1a", 0, 0, 0], ["Al", "2d", "1/3", "2/3", 0.5]], "relaxed_in": "r²SCAN", "starting_structure": "a calculated one from the Alexandria database"}, "ground_state": {"method": "r²SCAN", "program": "dft", "energy_above_hull_meV_per_atom": 46, "magnetic_order": "ferromagnetic"}, "notes_on_the_results": {"notes": ["By Löwdin's projections, Al's p orbital along the axis of Vzz holds 0.71 electrons, and the two across it 0.96 each on average. These counts move charge from anions to cations, so they compare only between sites with like neighbours, and to about 0.03 electron. In our tests such counts followed large changes of a gradient, but not always those of about 10%.", "At Y1, Y2 and Rh, a coarser mesh of k-points may change the gradient by up to a quarter, or by 0.04 × 10²¹ V/m² where it is small.", "Where the asymmetry is near 1, Vzz's sign and axis say little."]}, "run_times": {"this_property": ["r²SCAN single point with electric field gradients, 2 runs (9 atoms, spin-polarised): 40 s (1,088 k-points) and 91 s (2,200 k-points) on 16 vCPUs (AMD EPYC).", "r²SCAN single point (9 atoms, 468 k-points, spin-polarised): 2.0 min on 4 vCPUs (AMD EPYC).", "Together these used 43 vCPU-minutes."]}}